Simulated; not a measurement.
{"formula": "AuAlS2", "space_group": "R-3m", "property": "Seebeck coefficient against doping and temperature", "of": {"carriers": "holes"}, "method": {"name": "Boltzmann equation at a constant relaxation time, on r²SCAN's bands with spin–orbit coupling", "program": "The DFT code and BoltzTraP2 26.3.1", "known_error": "In our only tests with gaps over 1 eV in r²SCAN, on three oxides and TiCoSb, whose gaps reach 2.2 eV, it fell short of all 14 measured coefficients, typically by a third."}, "notes": ["BoltzTraP2 interpolated the bands from 529 k-points that symmetry leaves distinct, and misses further points near the edges by about 1 meV.", "Each mass is that of one parabolic band with as many holes and the same conductivity or Seebeck coefficient.", "The values without an axis are for grains of all orientations side by side.", "While one sign of carrier conducts, the coefficient depends on how the relaxation time changes with energy, and not on its length. The second set of values has scattering in proportion to the density of states, which in doped crystals missed measurements by more, nearly always falling short, and sometimes had the wrong sign.", "Doping only moves the Fermi level in the static crystal's bands, which is crude at 10²¹ per cm³. Phonon drag and polarons are left out, and whether the crystal can be so doped or so heated isn't calculated.", "The remaining notes are on the crystal's structure and ground state.", "The gap in r²SCAN is typically 20 to 30% too narrow, by our tests."], "structure": {"cell": {"a": 3.541, "c": 21.426}, "sites": [["Au", "3a", 0, 0, 0], ["Al", "3b", 0, 0, 0.5], ["S", "6c", 0, 0, 0.1074]], "relaxed_in": "r²SCAN", "starting_structure": "a calculated one from the Open Quantum Materials Database"}, "values": {"net_doping_per_cm3": [1e+18, 1e+19, 1e+20, 1e+21], "seebeck_coefficient_microvolt_per_K": {"300 K": [639, 441, 248, 96], "600 K": [748, 550, 354, 179], "900 K": [812, 614, 417, 229]}, "seebeck_coefficient_with_scattering_by_density_of_states_microvolt_per_K": {"300 K": [584, 386, 199, 41], "600 K": [676, 478, 282, 104], "900 K": [740, 542, 345, 163]}, "seebeck_coefficient_by_axis_microvolt_per_K": {"a": {"300 K": [636, 438, 245, 94], "600 K": [746, 548, 353, 180], "900 K": [813, 615, 418, 231]}, "c": {"300 K": [644, 446, 253, 99], "600 K": [750, 552, 356, 178], "900 K": [811, 612, 415, 226]}}, "conductivity_over_relaxation_time_1e18_per_ohm_m_s": {"300 K": [0.037, 0.37, 3.6, 32], "600 K": [0.032, 0.32, 3.1, 29], "900 K": [0.028, 0.28, 2.8, 27]}, "conductivity_over_relaxation_time_by_axis_1e18_per_ohm_m_s": {"a": {"300 K": [0.036, 0.36, 3.5, 30], "600 K": [0.03, 0.3, 3.0, 27], "900 K": [0.027, 0.27, 2.6, 25]}, "c": {"300 K": [0.039, 0.39, 3.9, 36], "600 K": [0.035, 0.35, 3.5, 32], "900 K": [0.031, 0.31, 3.1, 29]}}, "fermi_level_below_the_valence_band_top_eV": {"300 K": [-0.13, -0.07, 0.0, 0.1], "600 K": [-0.32, -0.2, -0.08, 0.07], "900 K": [-0.53, -0.36, -0.17, 0.02]}, "conductivity_mass_in_electron_masses": {"300 K": [0.76, 0.76, 0.78, 0.88], "600 K": [0.89, 0.89, 0.89, 0.97], "900 K": [1.0, 1.0, 1.0, 1.1]}, "seebeck_mass_in_electron_masses": {"300 K": [3.1, 3.1, 3.1, 3.4], "600 K": [3.6, 3.6, 3.6, 4.0], "900 K": [3.9, 3.9, 4.0, 4.1]}, "highest_power_factor_over_relaxation_time_1e10_W_per_m_K2_s": {"300 K": 29, "600 K": 93, "900 K": 140}, "doping_at_that_power_factor_per_cm3": {"300 K": 1e+21, "600 K": 1e+21, "900 K": 1e+21}, "seebeck_coefficient_at_that_power_factor_microvolt_per_K": {"300 K": 96, "600 K": 179, "900 K": 229}, "with_a_coefficient_of_at_least_100_microvolt_per_K": {"highest_power_factor_over_relaxation_time_1e10_W_per_m_K2_s": {"300 K": 29}, "doping_at_that_power_factor_per_cm3": {"300 K": 9e+20}, "seebeck_coefficient_at_that_power_factor_microvolt_per_K": {"300 K": 102}}, "gap_of_these_bands_eV": 1.93}, "ground_state": {"method": "r²SCAN", "program": "dft", "energy_above_hull_meV_per_atom": 0, "magnetic_order": "none"}, "notes_on_the_results": {"notes": ["The bands have a gap of 1.93 eV, against a gap of 2.00 eV without spin–orbit coupling.", "Within 0.3 eV of their top, the valence bands have maxima at a point near k = (0, 0.15, 1.03) (6 valleys), at the zone-boundary point k = (0, 0, 1.5) (one valley, 0.01 eV lower), at the zone-boundary point k = (0, 0.5, 1) (3 valleys, 0.12 eV lower) and at the zone-boundary point k = (0, 0, 1.5) (one valley, 0.23 eV lower). Here k is in the reciprocal axes of the conventional cell. Valleys with a barrier of under 15 meV between them count as one.", "The highest power factor is sought among the dopings of 10¹⁷ to 10²¹ per cm³ that give the coefficient the carriers' own sign, and leave the Fermi level within 0.5 eV of the gap. At 300, 600 and 900 K it is still rising at one of those limits. At 300 K its coefficient is under 100 μV/K in size, so the carriers' own conduction of heat would leave a poor thermoelectric."]}, "run_times": {"this_property": ["r²SCAN+SOC single point with band energies (4 atoms, 196 k-points, bands at 66 k-points): 19 s on 4 vCPUs (Intel Xeon).", "r²SCAN+SOC single point with band energies, 2 runs (4 atoms, 196 k-points): 18 s (bands at 283 k-points) and 18 s (bands at 220 k-points) on 16 vCPUs (Intel Xeon).", "BoltzTraP2, band interpolation and Boltzmann transport (4 atoms, 5 bands, 529 irreducible k-points): 9 s on 4 vCPUs (AMD EPYC).", "BoltzTraP2, band interpolation and search for valleys (4 atoms, 5 bands, 529 irreducible k-points): 6 s on 4 vCPUs (AMD EPYC).", "Together these used 12 vCPU-minutes."]}}